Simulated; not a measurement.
{"formula": "Nb3B4", "space_group": "Immm", "property": "electric field gradients and quadrupole couplings", "method": {"name": "r²SCAN", "program": "dft", "known_error": "In our tests on 74 crystals, 83 quadrupole couplings of various elements lay typically 10% from the measured ones, and within 25% four times in five, though small ones can be far off."}, "notes": ["The gradients are for atoms at rest. Vzz is the tensor's principal value of largest size. A coupling is the size of eQVzz/h, for the isotope's tabulated quadrupole moment Q (Stone, IAEA, INDC(NDS)-0833, 2021). A site's number counts its element's sites in the structure's order."], "caution": "Some of these results are doubtful; see the notes after them.", "values": {"sites": {"Nb1": {"Vzz_1e21_V_per_m2": 4.92, "asymmetry": 0.96, "isotope": "93Nb", "quadrupole_coupling_size_MHz": 38.1, "highest_NQR_line_MHz": 5.85}, "Nb2": {"Vzz_1e21_V_per_m2": -2.02, "asymmetry": 0.63, "isotope": "93Nb", "quadrupole_coupling_size_MHz": 15.6, "highest_NQR_line_MHz": 2.51}, "B1": {"Vzz_1e21_V_per_m2": 0.28, "asymmetry": 0.12, "Vzz_axis": "along a", "isotope": "11B", "quadrupole_coupling_size_MHz": 0.273, "highest_NQR_line_MHz": 0.137}, "B2": {"Vzz_1e21_V_per_m2": -0.2, "asymmetry": 0.31, "Vzz_axis": "along b", "isotope": "11B", "quadrupole_coupling_size_MHz": 0.198, "highest_NQR_line_MHz": 0.1}}}, "structure": {"cell": {"a": 3.145, "b": 3.304, "c": 14.088}, "sites": [["Nb", "2a", 0, 0, 0], ["Nb", "4j", 0.5, 0, 0.185], ["B", "4i", 0, 0, 0.4359], ["B", "4j", 0.5, 0, 0.3675]], "relaxed_in": "r²SCAN", "starting_structure": "a calculated one from the Materials Project"}, "ground_state": {"method": "r²SCAN", "program": "dft", "energy_above_hull_meV_per_atom": 0, "magnetic_order": "none"}, "notes_on_the_results": {"notes": ["By Löwdin's projections, B1's p orbital along the axis of Vzz holds 0.82 electrons, and the two across it 0.88 each on average; B2's p orbital along the axis of Vzz holds 0.91 electrons, and the two across it 0.85 each on average. These counts move charge from anions to cations, so they compare only between sites with like neighbours, and to about 0.03 electron. So small an imbalance says little about the gradient.", "At Nb1 and Nb2, a coarser mesh of k-points may change the gradient by up to a quarter, or by 0.04 × 10²¹ V/m² where it is small.", "Where the asymmetry is near 1, Vzz's sign and axis say little."]}, "run_times": {"this_property": ["r²SCAN single point with electric field gradients, 2 runs (7 atoms): 5 s (5,400 k-points) and 5 s (2,700 k-points) on 16 vCPUs (AMD EPYC).", "r²SCAN single point (7 atoms, 1,296 k-points): 13 s on 4 vCPUs (AMD EPYC).", "Together these used 3.5 vCPU-minutes."]}}